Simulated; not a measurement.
{"formula": "BaRuCl6", "space_group": "C2/c", "property": "altermagnetism and spin splitting", "method": {"name": "r²SCAN+rVV10", "program": "dft", "known_error": "Its classing of a given order agreed with a second analysis for all 137 antiferromagnets in our tests, so it is as sure as the calculated order and structure."}, "notes": ["In the calculated order, spins are opposed in all of the Ru–Ru pairs at 6.34 Å and in none at 6.79 Å. The real crystal's pattern can be another.", "The remaining notes are on the crystal's structure and ground state.", "Without a U, the gap in r²SCAN+rVV10 of a compound with moments on an open d shell can be several times too narrow.", "r²SCAN+rVV10 can choose the wrong magnetic order, or give one to a crystal that really has none."], "caution": "The crystal's structure or ground state is in some doubt; see the notes after the results.", "structure": {"cell": {"a": 9.469, "b": 8.425, "c": 10.656, "beta": 93.96}, "sites": [["Ba", "4e", 0, 0.5174, 0.25], ["Ru", "4c", 0.25, 0.25, 0], ["Cl", "8f", 0.0246, 0.1795, 0.9282], ["Cl", "8f", 0.186, 0.4802, 0.5075], ["Cl", "8f", 0.1932, 0.2096, 0.2102]], "relaxed_in": "r²SCAN+rVV10", "starting_structure": "a calculated one from the Alexandria database"}, "values": {"is_altermagnet": false, "largest_spin_moment_within_a_sphere_μB": 1.29, "best_other_order_less_best_altermagnet_meV_per_magnetic_atom": -8.6}, "ground_state": {"method": "r²SCAN+rVV10", "program": "dft", "energy_above_hull_meV_per_atom": 0, "magnetic_order": "antiferromagnetic"}, "notes_on_the_results": {"notes": ["It isn't an altermagnet, since a translation takes one spin's atoms to the other's, which makes the two spins' bands the same at every k-point. Of the orders that were searched, the best altermagnet lies 8.6 meV per Ru higher. That compares the best order of each sort on the structure and k-points of the search's rougher runs, and so leaves out what each gains by relaxing.", "The remaining notes are on the crystal's structure and ground state.", "The ground state leaves out spin–orbit coupling, which is strong on Ru, and can change or remove the moments, and with them the order and any gap."]}}